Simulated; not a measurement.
{"formula": "Sr2MnV2O8(OH)", "space_group": "P2_1", "property": "relaxed structure and formation energy", "method": {"name": "r²SCAN+U (U = 1.7 eV on Mn and 1 eV on V)", "program": "dft", "known_error": "On oxides and halides with a U in our tests, it missed measured formation enthalpies by 0.03 eV per atom and volumes by 1% on average. Its competing phases and elements may have used any of our builds. Put on one zero, their energies agreed within 0.13 meV per atom in nine of ten, but about one magnetic run in fifty ended in another state."}, "notes": ["A learned potential took the relaxation's first steps, and DFT finished it. No distortion of lower symmetry was looked for, except any that an order of spins or orbitals brings, so the crystal may be unstable against one.", "The hull is built from a list of measured and predicted phases of these elements, in the same method. Most of those were relaxed by a learned potential and then loosely by DFT, which in a few left the potential's cell as it was.", "The energies of the metals with a U, and of O₂, F₂ and Cl₂, each have a shift that is fitted to measured formation enthalpies.", "A label such as Sr1 counts that element's sites, in the structure's order.", "Our list of phases has no other structure of this formula, so none was compared.", "In our tests on oxides, the gap in r²SCAN with a U missed measured ones by 0.5 eV on average, and was about as often too wide as too narrow.", "r²SCAN+U can choose the wrong magnetic order, or give one to a crystal that really has none."], "caution": "Some of these results are doubtful; see the notes after them.", "structure": {"cell": {"a": 7.606, "b": 6.151, "c": 8.654, "beta": 111.14}, "sites": [["Sr", "2a", 0.1682, 0, 0.0903], ["Sr", "2a", 0.2322, 0.539, 0.7412], ["Mn", "2a", 0.489, 0.27, 0.4966], ["V", "2a", 0.0453, 0.5182, 0.3225], ["V", "2a", 0.4595, 0.5252, 0.16], ["O", "2a", -0.0022, 0.795, 0.8018], ["O", "2a", 0.0327, 0.2397, 0.8034], ["O", "2a", 0.0671, 0.9853, 0.5426], ["O", "2a", 0.2315, 0.5556, 0.0473], ["O", "2a", 0.2847, 0.5342, 0.445], ["O", "2a", 0.3319, 0.0119, 0.4252], ["O", "2a", 0.4284, 0.0031, 0.9726], ["O", "2a", 0.4684, 0.2554, 0.7108], ["O", "2a", 0.5041, 0.7836, 0.7226], ["H", "2a", 0.2323, 0.0043, 0.4768]], "relaxed_in": "r²SCAN+U (U = 1.7 eV on Mn and 1 eV on V)", "before_relaxation": {"source": "a calculated one from the Open Quantum Materials Database", "space_group": "P2_1", "cell": {"a": 7.59, "b": 6.118, "c": 8.667, "beta": 111.41}, "sites": [["Sr", "2a", 0.1716, 0, 0.0931], ["Sr", "2a", 0.2323, 0.5201, 0.7415], ["Mn", "2a", 0.496, 0.2642, 0.4986], ["V", "2a", 0.0438, 0.5107, 0.3211], ["V", "2a", 0.4601, 0.5146, 0.1591], ["O", "2a", 0.0083, 0.7833, 0.8043], ["O", "2a", 0.0264, 0.2354, 0.807], ["O", "2a", 0.0703, 0.9949, 0.541], ["O", "2a", 0.2269, 0.5279, 0.0449], ["O", "2a", 0.2863, 0.5194, 0.4453], ["O", "2a", 0.3273, 0.0112, 0.4256], ["O", "2a", 0.4258, 0.0034, 0.975], ["O", "2a", 0.4798, 0.2553, 0.7168], ["O", "2a", 0.4935, 0.7702, 0.7212], ["H", "2a", 0.2256, 0.008, 0.4801]]}}, "values": {"formation_energy_eV_per_atom": -2.626, "energy_above_hull_meV_per_atom": 0, "band_gap_eV": 1.08, "gap_is_direct": true, "least_direct_gap_eV": 1.08, "density_g_per_cm3": 4.19, "volume_Å3_per_atom": 12.59, "magnetic_order": "ferromagnetic", "kind_of_order_is_decided_in_this_method": false, "net_moment_μB_per_formula_unit": 4.0, "dimensions_of_bonding": 3, "is_polar": true, "nearest_neighbours_Å": {"O–H": 1.01, "V–O": 1.66, "Mn–O": 1.92, "Sr–O": 2.53}, "neighbours": {"Sr1": "10 O at 2.53 to 3.07 Å [1 more O at 3.49 Å]", "Sr2": "9 O (8 at 2.56 to 2.87 and 1 at 3.24 Å) [1 more O at 3.50 Å]", "Mn": "6 O at 1.92 to 2.18 Å [MnO₆ octahedron, uneven bonds, angles 82 to 103°]", "V1 and V2": "4 O at 1.66 to 1.77 Å [VO₄ tetrahedron, angles 105 to 113°]", "O1, O2 and O4": "1 V at 1.67 to 1.71 Å and 3 Sr at 2.56 to 2.86 Å", "O3": "1 H at 1.56 Å (bonded to another atom), 1 V at 1.69 Å and 2 Sr at 2.70 and 3.24 Å", "O5": "1 V at 1.75 Å, 2 Mn at 2.17 and 2.18 Å and 1 Sr at 2.73 Å", "O6": "1 H at 1.01 Å, 2 Mn at 1.95 and 1.97 Å (Mn–O–Mn 104°) and 1 Sr at 2.71 Å", "O7": "1 V at 1.66 Å and 2 Sr at 2.53 and 2.87 Å", "O8 and O9": "1 V at 1.76 to 1.77 Å, 1 Mn at 1.92 Å (V–O–Mn 122 to 123°) and 2 Sr (1 at 2.58 to 2.61 and 1 at 2.99 to 3.07 Å)", "H": "1 O at 1.01 Å, facing 1 O at 1.56 Å (O–H···O 175°)"}, "shortest_distances_of_other_pairs_Å": {"Mn–Mn": 3.08, "Mn–V": 3.23, "Sr–V": 3.35, "Sr–Mn": 3.73, "Sr–Sr": 3.83, "V–V": 3.89}, "lowest_mixture_of_other_formulas": [{"formula": "Sr2V2O7", "space_group": "P-1", "share_of_atoms": 0.733, "formation_energy_eV_per_atom": -2.94, "structure_is_from": "the Materials Project"}, {"formula": "MnO(OH)", "space_group": "P2_1/c", "share_of_atoms": 0.267, "formation_energy_eV_per_atom": -1.69, "structure_is_from": "the Materials Project"}], "energy_above_that_mixture_meV_per_atom": -20}, "notes_on_the_results": {"notes": ["Through its 10 O, Sr1 shares faces with 4 Sr, edges with 1 Sr, 2 Mn and 2 V, and corners with 1 Sr and 5 V. Through its 9 O, Sr2 shares faces with 2 Sr, edges with 1 Sr, 2 Mn and 3 V, and corners with 3 Sr and 3 V. Through its 6 O, Mn shares edges with 4 Sr and 2 Mn, and corners with 4 V. Through its 4 O, V1 shares edges with 3 Sr, and corners with 3 Sr and 2 Mn. Through its 4 O, V2 shares edges with 2 Sr, and corners with 5 Sr and 2 Mn.", "The formation energy is relative to fcc Sr (ferromagnetic in r²SCAN, unlike the real metal; the moments lower that metal by about 8 meV per Sr atom), Mn's fitted energy, V's fitted energy, O₂'s fitted energy and H₂ molecules.", "The magnetic order is undecided, since the lowest states are too close to rank with confidence.", "Occupations of the d shells' natural orbitals, out of 1 for each spin, with U = 1.7 eV on Mn and 1 eV on V: Mn, majority 0.99 × 3, 0.97, 0.44 and minority 0.24, 0.15, 0.08, 0.07, 0.05; V1, majority 0.36 × 2, 0.35, 0.30 × 2 and minority 0.36, 0.35, 0.33, 0.29, 0.28; V2, majority 0.37, 0.35 × 2, 0.30, 0.28 and minority 0.37, 0.35, 0.34, 0.30, 0.27.", "The electrons with a U may settle in several states, and this is the lowest that a search found in this cell.", "The band gap is direct, at Γ. Both edges of the gap belong to the majority spin. The valence bands are as high at the zone-boundary point k = (0.5, 0, 0), to within 0.01 eV. Here k is in the reciprocal axes of the conventional cell."]}, "run_times": {"relaxation_and_ground_state": ["The learned potential PET-OMat, first guess at the structure, which DFT may not use (30 atoms): 13 s on 4 vCPUs (AMD EPYC).", "r²SCAN+U single point, 19 runs (spin-polarised): from 13 s (30 atoms, 24 k-points, light settings) to 1.8 min (60 atoms, 60 k-points) on 16 vCPUs, summing to 9.6 min.", "r²SCAN+U single point, 2 runs (30 atoms, 18 k-points, spin-polarised, light settings): 45 to 46 s each on 4 vCPUs (Intel Xeon).", "r²SCAN+U search for the lowest filling of the orbitals, 2 runs (30 atoms, 8 k-points, spin-polarised, light settings): 20 to 42 s each on 4 vCPUs.", "r²SCAN+U relaxation (30 atoms, 24 k-points, spin-polarised, 8 steps): 50 s on 16 vCPUs (Intel Xeon).", "r²SCAN+U single point with band energies, 2 runs (30 atoms, 120 k-points, spin-polarised): 47 s (bands at 71 k-points) and 60 s (bands at 24 k-points) on 16 vCPUs.", "Together these used 3.4 vCPU-hours."]}}